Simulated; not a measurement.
{"step": "NH3* + O* → NH2* + OH*", "face": "CoSi₂(111)", "about": "Part of a network of reactions for the thermal atomic layer deposition of CoSi2 on itself. The slab was cut from the crystal at rev-vdW-DF2's lattice (a = 5.349 Å), and is 10.7 Å thick, with its lowest 50% of atoms held and Si outermost. In rev-vdW-DF2 it had the lowest surface energy of 18 endings of 9 low-index faces that aren't polar, each in its smallest cell, at chemical potentials midway between those of the film's equilibria with its two neighbouring solids. In rev-vdW-DF2's tests of this slab with Cl, CO and an adatom, a finer k-mesh than the energies' moved an energy of adsorption by up to 0.02 eV (1.6%), a wider cell (where the site was the same) by 0.01 eV (1.2%), and more held layers by 0.09 eV (7.5%), where the percentages are of those energies' mean size.", "method": "Plane-wave PAW DFT in our DFT code. rev-vdW-DF2 made the structures and vibrations, from starts that learned potentials proposed, and r²SCAN+rVV10, optB88-vdW and RPBE are single points on those structures. optB88-vdW is close kin to rev-vdW-DF2, so their agreement shows little, and RPBE has no dispersion, so it binds large fragments too weakly. A star marks what is adsorbed. Each fragment is alone in its cell on a clean face, where a film that grows is crowded and rough. Energies are electronic, with no zero-point energy unless they say so. The slab is Co36Si72, with its lowest 54 atoms held, in a cell of 1.12 nm² by 27.5 Å, with a dipole correction. Its k-mesh is 2×2 shifted for structures and 3×3 shifted for energies, which are extrapolated from a Gaussian smearing of 0.2 eV. Each energy had a search for lower electronic states. rev-vdW-DF2's also tested for a magnet, and the other methods have spin only where it found one. Wavenumbers are with the slab held still, so by the reduced mass the stretch of a bond to one of its atoms is too low, by up to about half where that atom is much the lighter. Reactants and products are each at their lowest found, and apart, from runs that aren't among those timed here. Atoms count as bonded within 1.22 times the sum of their covalent radii plus 0.1 Å, and hollows of different stacking aren't told apart.", "search": "The learned potential PET-MAD began 18 scans and 40 guesses with the bonds half made, and refined the lowest, which it also tried at 24 other places. Another learned potential climbed from 32 copies of the lowest tops. DFT tried 1 of the lowest paths, and a lower one may exist. Moves between sites and conformers are taken to be faster than the step. One calculator jumped between all these structures, which is the likely cause of any warning on its trajectory's energy.", "known_errors": ["Against 15 barriers of small molecules on Ru, Rh, Ir and NiAl, derived from measurements (three are those of functionals that match molecular beams, one of them RPBE), the mean absolute error was 0.41 eV (46% of the mean size) in rev-vdW-DF2, 0.50 (55%) in r²SCAN+rVV10, 0.35 (39%) in optB88-vdW and 0.16 (18%) in RPBE. On average rev-vdW-DF2 put the 7 from the gas 0.56 eV (77%) too low, the 5 splittings on the surface 0.29 eV (31%) too low and the 3 recombinations 0.28 eV (22%) too high. In rev-vdW-DF2, 29 differences between them of over 0.2 eV (0.87 on average) were 58% off, and 86% had the right sign. So rev-vdW-DF2 missed our pass mark (0.2 eV and 25%, with differences under 50% off and 85% right in sign). RPBE met it. Trends between faces are barely tested. No measured case had a halogen, a precursor or a large ligand, or was on Mo or a silicide.", "A random 162 steps were searched again on PET-MAD alone, about three times as hard and from another seed. In rev-vdW-DF2 its top was over 0.1 eV lower (about 14% of a typical barrier) in 24, and that much higher in 11. Only 10 of the lower ones were converged saddles that lead to the products, and those were at most 0.5 eV lower.", "As a test of the program alone, VASP made r²SCAN+rVV10 single points on the same structures for 1099 steps of smaller fragments without spin. Its barriers differed from our DFT code's by a mean 0.004 eV (0.6% of their mean size), and by at most 0.03."], "outcome": "The top is a saddle that was converged on DFT's forces, with a negative curvature along its mode. DFT relaxations from its two sides gave the structures before and after it. Those could stop at 0.05 eV/Å, so either may be a shelf and no true minimum.", "top_above_the_reactants_eV": {"rev-vdW-DF2": -0.33, "r²SCAN+rVV10": -0.36, "optB88-vdW": -0.31, "RPBE": -0.22, "range": "0.14 eV, 46% of their mean size (0.05 eV without RPBE)"}, "reaction_energy_eV": {"rev-vdW-DF2": -0.56, "r²SCAN+rVV10": -0.68, "optB88-vdW": -0.54, "RPBE": -0.51, "range": "0.17 eV, 30% of their mean size (0.14 eV without RPBE)", "signs": "agree"}, "rates": {"about": "By transition-state theory, at kT/h over the highest in free energy of the top and the two sides, with no tunnelling, diffusion or count of equivalent paths. Where two fragments meet, a constant is per site, and is to be multiplied by both coverages. The adsorbate's atoms vibrate harmonically on a rigid slab, with imaginary modes and those under 50 cm⁻¹ raised to that, which understates the entropy of what is loosely bound.", "°C": [200, 300, 400], "forward": "In every method its free energy only falls, so it's at the theory's ceiling of kT/h, about 1e13 per s.", "backward": {"rev-vdW-DF2_zero_point_change_to_the_top_eV": -0.09, "rev-vdW-DF2_prefactor_over_the_top_at_300_°C_per_s": "9.3e+11", "log10_rate_constant_per_s": {"rev-vdW-DF2": [6.7, 7.9, 8.7], "r²SCAN+rVV10": [5.4, 6.8, 7.8], "optB88-vdW": [7.0, 8.1, 8.9], "RPBE": [7.2, 8.3, 9.1], "range": [1.8, 1.5, 1.3], "range_without_RPBE": [1.6, 1.3, 1.1]}}}, "in_rev-vdW-DF2": {"apart": {"NH3*": "N to 1 Si", "O*": "O to 1 Co and 1 Si", "NH2*": "N to 1 Co and 1 Si", "OH*": "O to 1 Si"}, "along_the_path": {"before": {"eV_against_the_top_on_the_structures_mesh": -0.12, "parting_N1–H2_Å": 1.07, "forming_H2–O5_Å": 1.67, "bonded": "N to 1 Si; O to 1 Co and 1 Si"}, "top": {"eV_against_the_top_on_the_structures_mesh": 0.0, "parting_N1–H2_Å": 1.33, "forming_H2–O5_Å": 1.2, "bonded": "N to 1 Si; O to 1 Co and 1 Si"}, "after": {"eV_against_the_top_on_the_structures_mesh": -0.06, "parting_N1–H2_Å": 1.76, "forming_H2–O5_Å": 1.02, "bonded": "N to 1 Si; O to 1 Co and 1 Si"}}, "at_the_top": {"bonds_to_the_slab_Å": {"N1–Si(s)": [1.85], "O5–Si(s)": [1.67], "O5–Co(s)": [2.09]}, "own_bonds_Å": {"N1–H2": 1.33, "N1–H3": 1.03, "N1–H4": 1.02, "H2–O5": 1.2}, "bader_charge_e": -1.43, "bader_charges_e": {"N1": -1.38, "H2": 0.57, "H3": 0.38, "H4": 0.38, "O5": -1.38}, "work_function_eV": {"clean": 5.15, "with_it": 4.56}, "d_band_centre_of_the_bonded_atoms_when_clean_eV": -1.26, "largest_move_of_a_slab_atom_Å": 0.14, "wavenumbers_cm-1": "875i 128 203 262 406 503 553 736 791 804 1387 1446 1518 3354 3445", "structure_Å": "N1 0.00 0.00 1.82; H2 1.29 0.25 1.65; H3 -0.43 0.75 2.38; H4 -0.19 -0.90 2.27; O5 2.31 0.69 1.19; Si(s) -0.49 0.04 0.04; Co(s) 1.45 1.21 -0.64; Si(s) 3.41 0.04 0.12"}}, "notes": ["In rev-vdW-DF2, r²SCAN+rVV10, optB88-vdW, RPBE the top lies below the reactants or the products, so the barrier is only the rise to the higher of those."], "notes_on_the_results": {"doubts": ["The minimum just before the top, with the reactants side by side, lies 0.45 eV below them apart, so the barrier from there is that much higher."]}, "run_times": ["a search for a fragment's poses with the learned potential PET-MAD (112 atoms): 198 s on 16 vCPUs (AMD EPYC).", "a search for a step's saddles with the learned potential PET-MAD (113 atoms): 741 s on 16 vCPUs (AMD EPYC).", "rev-vdW-DF2 search for a saddle and its ends in our DFT code, with the learned potential PET-MAD choosing the steps (113 atoms): 394 s on 16 vCPUs (AMD EPYC).", "rev-vdW-DF2 relaxation of a slab in our DFT code (108 atoms): 32 s on 16 vCPUs (AMD EPYC).", "rev-vdW-DF2 single point on a slab in our DFT code, with a search for lower electronic states, 3 runs (108 to 113 atoms): 19 to 318 s each on 16 vCPUs (AMD EPYC).", "r²SCAN+rVV10 single point on a slab in our DFT code, with a search for lower electronic states, 2 runs (108 to 113 atoms): 115 to 245 s each on 16 vCPUs (AMD EPYC).", "optB88-vdW single point on a slab in our DFT code, with a search for lower electronic states, 2 runs (108 to 113 atoms): 45 to 89 s each on 16 vCPUs (AMD EPYC).", "RPBE single point on a slab in our DFT code, with a search for lower electronic states, 2 runs (108 to 113 atoms): 34 to 62 s each on 16 vCPUs (AMD EPYC).", "searches for saddles and their ends with a learned potential, and not DFT (113 atoms): 5 s on one shared H100.", "rev-vdW-DF2 force constants of an adsorbate by finite differences in our DFT code (113 atoms): 575 s on 16 vCPUs (AMD EPYC)."]}